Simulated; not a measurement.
{"material": "amorphous SiO₂/largely crystalline HfO₂ with an oxide layer of 75% Ta and 25% Y", "family": "dipole layers between amorphous silica and largely crystalline hafnia", "design": {"dopant": "Ta", "codopant": "Y", "share": 25}, "added_cations_1e14_per_cm2": {"Ta": 5.44, "Y": 1.81}, "method": "Learned potentials made this structure. NEP89 quenched the two films, and PET-MAD relaxed them, and then, with every mass set to 25 u, melted the middle of the stack at 5000 K, held it at 3200 K for 4.5 ps, cooled it to 1400 K in 9 ps and then to 100 K, and relaxed it. r²SCAN at 500 eV (PAW, Γ point, dipole correction) then relaxed it for up to 12 steps, towards 0.12 eV/Å. Atoms tagged 0 stayed where the potentials put them, and those tagged 2 moved as one body. The undoped stacks' and crystalline oxides' values were calculated beforehand in the DFT code, with the same PAW files. A threshold shift is the vacuum step of a blank, which is the same stack with a layer of HfO₂, less this stack's.", "check_against_measurements": "This method missed its check: for six elements, differences between mean shifts were 0.32 V off, where 0.25 was allowed and predicting no change gives 0.44. That supports a large change's direction, and not its size. The other quantities are unchecked. Measured with Y alone, in other stacks: −0.14 V for 0.1 nm of its oxide, and −0.22 V for 0.7 nm (Zheng et al., IEEE Transactions on Electron Devices, 2022).", "limits": "There is no silicon channel, gate metal or fixed charge, and the layer was put at the interface by hand. The potentials have no explicit long-range electrostatics. PET-MAD's energies favour large dipoles more than r²SCAN's do, so it probably exaggerates differences between layers. The slab's free faces can set its gap. The melt's height is fixed by an assumed volume for each oxide, which the added thickness mostly repeats.", "note": "This is one small glass. Its step scatters from glass to glass by 0.6 to 1.2 V, depending on the layer, so only the mean of many is a prediction. A state's shares are as the DFT code divides it among the atoms, and another division would give other shares.", "zero_of_the_shifts": "The blank only adds HfO₂ to HfO₂, which should shift nothing, yet its vacuum step lies 0.26 ± 0.05 V from that of the stack with no layer, for an unknown cause. So the zero of these shifts is unsure by about that much, and those from the blank were mostly more negative than the measured ones. This layer's mean shift is negative from the blank and positive from the stack with no layer, so the calculation doesn't show which way it moves a threshold.", "threshold_shift_of_all_cells_V": {"mean": -0.207, "standard_error": 0.069, "cells": 126, "mean_from_the_stack_with_no_layer": 0.056}, "r2SCAN": {"vacuum_step_hafnia_less_silica_eV": -1.271, "slab_gap_eV": 3.558, "highest_filled_state_shares": {"O": 0.95, "Si": 0.02, "Hf": 0.03, "Ta": 0.0, "Y": 0.0}, "lowest_empty_state_shares": {"O": 0.38, "Si": 0.0, "Hf": 0.29, "Ta": 0.32, "Y": 0.0}, "threshold_shift_V": -0.081, "largest_force_left_eV_per_angstrom": 0.097, "dopants": {"Ta": {"effective_coordination_number": 4.86, "oxygen_bond_angstrom": 1.92, "share_of_its_oxygens_on_Si": 0.19, "share_of_its_oxygens_on_Hf": 0.74}, "Y": {"effective_coordination_number": 5.34, "oxygen_bond_angstrom": 2.272, "share_of_its_oxygens_on_Si": 0.4, "share_of_its_oxygens_on_Hf": 0.6}}, "Si_O_Si_bridges": 43, "oxygens_on_one_Si": 10, "O_O_bonds": 0}, "structure_from_the_learned_potentials": {"cell_angstrom": [10.5, 10.5, 29.0], "elements": "O O O O Si O O Si O Si O Si O O O O O Si Si O O Si Si Si O Si O O O Si O O O Si Si O O O Si O Si O O Si O Si O O Si O O O O O Si O O O O O O Si O Si Si O O O Si O O Si O O Hf O O O O O Hf O Hf Hf O O O Hf Hf O Hf Hf O O Hf Hf O O O O O O O O O Hf O O Hf Hf O O O O O O O Hf O O O Hf Hf Hf O Hf Hf O O O Hf O O O Hf O O O Hf O Hf O Hf O O Ta O O O Ta Ta Y O Ta O Y O O O Ta O O Ta O O O O O O O", "tags": "11101010110011101010101001111111010100000111000000000001100111001111000111221212221211212222211111112212122121221211212111211122221221122111212211111111111111111111111111", "positions_angstrom": [[3.72, 5.097, 11.704], [7.707, 7.906, 9.801], [9.773, 2.402, 11.874], [5.884, 2.443, 5.383], [0.469, 3.006, 10.996], [0.564, 1.267, 5.298], [7.307, 3.317, 11.788], [8.22, 1.629, 8.183], [9.012, 5.927, 8.879], [4.234, 5.113, 10.142], [4.979, 0.571, 7.148], [3.121, 4.092, 7.566], [2.615, 8.01, 11.991], [0.892, 9.142, 10.059], [0.6, 9.05, 12.852], [8.508, 2.124, 5.144], [8.188, 8.641, 12.311], [9.2, 8.319, 5.76], [1.559, 8.146, 8.926], [8.0, 7.351, 5.154], [5.631, 1.054, 9.652], [5.835, 0.018, 8.402], [8.182, 7.364, 11.284], [1.862, 1.843, 8.66], [3.276, 1.653, 5.514], [4.497, 7.765, 8.922], [8.418, 2.031, 9.704], [3.174, 4.929, 8.956], [0.104, 4.419, 10.308], [2.467, 4.563, 12.699], [9.715, 6.805, 11.192], [1.034, 6.652, 9.277], [7.012, 6.582, 7.431], [10.247, 5.922, 9.922], [3.934, 6.487, 6.053], [3.103, 8.393, 9.365], [9.583, 1.3, 7.38], [5.411, 6.386, 5.358], [4.66, 1.943, 6.333], [0.157, 7.94, 5.111], [6.974, 6.236, 5.83], [2.491, 0.1, 11.653], [3.249, 1.937, 9.476], [8.248, 2.139, 11.329], [1.915, 0.639, 7.569], [9.534, 1.0, 5.776], [1.792, 3.168, 7.698], [2.84, 7.321, 5.194], [8.152, 7.243, 8.392], [7.395, 0.229, 7.995], [2.162, 9.77, 5.308], [4.149, 7.168, 7.494], [7.429, 4.682, 5.512], [3.195, 5.057, 6.278], [1.643, 8.293, 5.691], [4.402, 1.947, 11.818], [4.992, 6.535, 9.896], [9.048, 9.944, 5.509], [7.467, 2.858, 7.425], [1.482, 5.739, 13.11], [5.151, 3.754, 10.125], [3.839, 0.53, 12.414], [4.41, 3.12, 7.422], [1.981, 0.748, 5.923], [4.64, 2.19, 10.224], [0.751, 1.922, 9.809], [5.54, 8.99, 8.78], [1.759, 3.313, 11.944], [7.337, 3.072, 5.817], [9.196, 7.953, 7.363], [1.437, 8.235, 7.288], [1.592, 9.206, 11.577], [5.234, 1.099, 19.053], [6.753, 6.577, 17.184], [2.16, 0.622, 23.461], [0.407, 7.021, 23.885], [6.89, 8.36, 19.424], [2.163, 9.869, 21.877], [7.253, 3.222, 20.267], [5.661, 9.876, 21.873], [9.159, 0.624, 23.459], [5.66, 7.349, 22.074], [6.802, 4.462, 16.034], [5.66, 0.626, 23.458], [9.128, 2.333, 18.809], [1.394, 6.21, 18.783], [5.66, 2.099, 22.068], [5.39, 9.538, 18.551], [7.411, 8.463, 22.357], [7.411, 4.581, 23.83], [5.66, 5.876, 23.462], [0.412, 3.209, 22.359], [3.911, 4.58, 23.834], [6.069, 9.397, 16.521], [7.053, 1.985, 18.577], [3.563, 2.024, 18.353], [3.933, 5.98, 19.666], [1.795, 5.415, 15.982], [3.284, 4.043, 14.018], [9.158, 5.369, 18.342], [0.41, 4.579, 23.83], [9.161, 7.344, 22.064], [9.433, 7.656, 17.626], [7.413, 7.023, 23.884], [6.024, 3.782, 18.047], [7.411, 3.213, 22.356], [2.16, 7.342, 22.071], [8.666, 9.133, 15.467], [3.909, 8.461, 22.361], [9.066, 4.142, 19.835], [7.41, 9.831, 23.832], [0.409, 9.828, 23.828], [4.306, 7.954, 17.487], [2.16, 2.092, 22.069], [3.95, 8.846, 19.946], [3.954, 3.334, 20.146], [3.908, 7.022, 23.889], [2.816, 7.754, 18.732], [9.161, 2.095, 22.07], [3.619, 7.523, 14.637], [1.61, 1.604, 18.672], [10.378, 5.706, 16.682], [3.91, 3.212, 22.359], [5.26, 7.487, 15.629], [6.447, 6.017, 14.676], [0.07, 8.998, 16.493], [2.16, 5.872, 23.462], [5.66, 4.627, 21.875], [3.909, 1.772, 23.885], [3.911, 9.83, 23.834], [2.241, 4.713, 19.712], [7.409, 1.773, 23.883], [9.158, 9.872, 21.874], [5.098, 9.997, 12.227], [5.529, 4.781, 19.784], [9.161, 4.622, 21.873], [0.41, 1.77, 23.888], [7.348, 0.036, 18.212], [1.806, 7.609, 13.795], [0.1, 7.305, 15.259], [9.16, 5.875, 23.456], [9.659, 0.363, 16.922], [0.411, 8.458, 22.356], [2.162, 4.621, 21.878], [6.206, 3.447, 14.591], [3.244, 4.276, 15.957], [1.26, 1.512, 15.936], [7.348, 5.754, 19.931], [2.839, 3.933, 17.944], [0.143, 1.936, 17.571], [6.824, 9.925, 12.968], [6.012, 4.561, 12.811], [4.697, 5.333, 16.26], [2.78, 0.498, 15.69], [3.73, 2.364, 16.308], [8.295, 7.165, 14.246], [6.397, 8.443, 14.157], [7.357, 6.279, 12.137], [1.348, 8.857, 18.001], [7.862, 7.026, 18.538], [7.698, 0.71, 11.868], [6.972, 0.538, 14.474], [7.625, 0.063, 16.221], [1.778, 9.427, 15.352], [0.48, 3.725, 20.223], [8.744, 5.261, 15.615], [0.113, 3.663, 16.999], [3.608, 0.105, 17.354], [7.456, 2.052, 16.612], [3.617, 0.677, 14.016]]}, "structure_after_r2SCAN": {"cell_angstrom": [10.5, 10.5, 29.0], "elements": "O O O O Si O O Si O Si O Si O O O O O Si Si O O Si Si Si O Si O O O Si O O O Si Si O O O Si O Si O O Si O Si O O Si O O O O O Si O O O O O O Si O Si Si O O O Si O O Si O O Hf O O O O O Hf O Hf Hf O O O Hf Hf O Hf Hf O O Hf Hf O O O O O O O O O Hf O O Hf Hf O O O O O O O Hf O O O Hf Hf Hf O Hf Hf O O O Hf O O O Hf O O O Hf O Hf O Hf O O Ta O O O Ta Ta Y O Ta O Y O O O Ta O O Ta O O O O O O O", "tags": "11101010110011101010101001111111010100000111000000000001100111001111000111221212221211212222211111112212122121221211212111211122221221122111212211111111111111111111111111", "positions_angstrom": [[3.658, 5.106, 11.673], [7.698, 7.864, 9.813], [9.755, 2.342, 11.873], [5.884, 2.443, 5.383], [0.431, 2.957, 10.971], [0.564, 1.267, 5.298], [7.251, 3.161, 11.831], [8.22, 1.629, 8.183], [9.013, 5.914, 8.846], [4.223, 5.12, 10.137], [4.979, 0.571, 7.148], [3.121, 4.092, 7.566], [2.526, 7.959, 11.952], [0.84, 9.103, 10.016], [0.525, 9.05, 12.798], [8.508, 2.124, 5.144], [8.171, 8.517, 12.333], [9.2, 8.319, 5.76], [1.546, 8.112, 8.915], [8.0, 7.351, 5.154], [5.622, 1.061, 9.646], [5.835, 0.018, 8.402], [8.171, 7.267, 11.278], [1.862, 1.843, 8.66], [3.276, 1.653, 5.514], [4.488, 7.765, 8.924], [8.411, 2.025, 9.705], [3.178, 4.928, 8.949], [0.065, 4.361, 10.264], [2.413, 4.534, 12.643], [9.709, 6.735, 11.175], [1.037, 6.609, 9.261], [7.012, 6.582, 7.431], [10.243, 5.876, 9.891], [3.934, 6.487, 6.053], [3.085, 8.371, 9.368], [9.583, 1.3, 7.38], [5.411, 6.386, 5.358], [4.66, 1.943, 6.333], [0.157, 7.94, 5.111], [6.974, 6.236, 5.83], [2.463, 0.051, 11.571], [3.242, 1.96, 9.478], [8.236, 2.037, 11.33], [1.915, 0.639, 7.569], [9.534, 1.0, 5.776], [1.792, 3.168, 7.698], [2.84, 7.321, 5.194], [8.152, 7.243, 8.392], [7.395, 0.229, 7.995], [2.162, 9.77, 5.308], [4.149, 7.168, 7.494], [7.429, 4.682, 5.512], [3.195, 5.057, 6.278], [1.643, 8.293, 5.691], [4.368, 1.899, 11.819], [4.99, 6.536, 9.896], [9.048, 9.944, 5.509], [7.467, 2.858, 7.425], [1.396, 5.682, 13.049], [5.141, 3.754, 10.17], [3.806, 0.454, 12.355], [4.41, 3.12, 7.422], [1.981, 0.748, 5.923], [4.63, 2.182, 10.235], [0.735, 1.877, 9.79], [5.53, 8.993, 8.785], [1.732, 3.271, 11.893], [7.337, 3.072, 5.817], [9.196, 7.953, 7.363], [1.437, 8.235, 7.288], [1.529, 9.178, 11.535], [5.052, 0.976, 18.96], [6.621, 6.542, 17.099], [1.921, 0.526, 23.343], [0.168, 6.924, 23.767], [6.73, 8.256, 19.394], [1.924, 9.772, 21.759], [7.018, 3.112, 20.159], [5.422, 9.78, 21.756], [8.92, 0.527, 23.341], [5.421, 7.252, 21.956], [6.662, 4.388, 15.987], [5.421, 0.529, 23.34], [8.934, 2.224, 18.726], [1.204, 6.041, 18.566], [5.421, 2.002, 21.95], [5.231, 9.424, 18.488], [7.172, 8.366, 22.239], [7.172, 4.484, 23.712], [5.421, 5.779, 23.344], [0.172, 3.112, 22.241], [3.672, 4.483, 23.716], [5.888, 9.324, 16.438], [6.876, 1.861, 18.484], [3.38, 1.887, 18.268], [3.702, 5.852, 19.572], [1.662, 5.252, 15.867], [3.25, 3.993, 13.936], [8.983, 5.294, 18.286], [0.171, 4.482, 23.712], [8.922, 7.248, 21.946], [9.3, 7.577, 17.592], [7.174, 6.926, 23.766], [5.866, 3.673, 17.941], [7.172, 3.116, 22.238], [1.921, 7.245, 21.953], [8.516, 9.0, 15.425], [3.67, 8.364, 22.243], [8.841, 4.032, 19.732], [7.171, 9.734, 23.714], [0.17, 9.731, 23.71], [4.167, 7.846, 17.409], [1.921, 1.995, 21.952], [3.759, 8.718, 19.855], [3.736, 3.217, 20.039], [3.669, 6.925, 23.771], [2.672, 7.608, 18.627], [8.922, 1.998, 21.952], [3.482, 7.438, 14.586], [1.42, 1.511, 18.639], [10.283, 5.618, 16.658], [3.67, 3.115, 22.241], [5.133, 7.407, 15.543], [6.312, 5.91, 14.605], [-0.074, 8.899, 16.431], [1.921, 5.775, 23.345], [5.42, 4.53, 21.758], [3.67, 1.675, 23.767], [3.672, 9.733, 23.716], [2.022, 4.572, 19.582], [7.17, 1.676, 23.765], [8.919, 9.775, 21.756], [5.064, 9.932, 12.127], [5.321, 4.661, 19.678], [8.922, 4.525, 21.755], [0.171, 1.673, 23.77], [7.184, -0.09, 18.156], [1.682, 7.562, 13.74], [-0.019, 7.197, 15.212], [8.921, 5.778, 23.339], [9.497, 0.249, 16.867], [0.172, 8.361, 22.238], [1.923, 4.524, 21.76], [6.063, 3.35, 14.57], [3.141, 4.163, 15.877], [1.109, 1.403, 15.894], [7.12, 5.636, 19.815], [2.7, 3.8, 17.839], [-0.021, 1.833, 17.506], [6.781, 9.81, 12.896], [5.936, 4.449, 12.765], [4.559, 5.264, 16.211], [2.641, 0.4, 15.604], [3.59, 2.232, 16.215], [8.183, 7.026, 14.228], [6.268, 8.342, 14.071], [7.336, 6.163, 12.097], [1.21, 8.724, 17.916], [7.714, 6.939, 18.478], [7.714, 0.577, 11.803], [6.892, 0.427, 14.388], [7.481, -0.055, 16.163], [1.626, 9.332, 15.279], [0.256, 3.636, 20.113], [8.61, 5.177, 15.609], [-0.039, 3.568, 16.972], [3.414, -0.024, 17.278], [7.321, 1.913, 16.541], [3.546, 0.528, 13.954]]}, "run_times": ["melt and quench of 2 cells with the learned potential PET-MAD, 64 runs (170 atoms): 2,291 to 6,774 s each on 4 vCPUs (AMD EPYC, Intel Xeon).", "r²SCAN relaxation, 128 runs (170 atoms): 118 to 1,296 s each on 16 vCPUs (AMD EPYC, Intel Xeon).", "HSE06 single point, 4 runs (170 atoms): 442 to 1,157 s each on 16 vCPUs (AMD EPYC)."]}